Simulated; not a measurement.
{"material": "amorphous Al₀.₇Ti₀.₃O₁.₆₅ on monolayer WS₂", "family": "amorphous insulators on monolayer channels", "design": {"channel": "WS2", "host": "Al", "guest": "Ti", "share": 0.3, "nitrogen": 0}, "what": "one cell of amorphous Al₀.₇Ti₀.₃O₁.₆₅", "formula": "Al30Ti13O71", "method": "Quenched from the melt with the learned potential PET-MAD, which also gave the vibrations, and relaxed with its cell in r²SCAN (our DFT code). The gap with vibrations is from one snapshot, so its difference from the gap at rest is noisy. A gap is at Γ. It passes over one filled level for every 20 anions, and up to as many empty ones that are spread over fewer than ten atoms. The optical permittivity is from r²SCAN in VASP.", "check_against_measurements": {"summary": "This method failed its check, against 20 barriers for holes by photoemission on MoS₂ and WS₂ of one or more layers. A change of insulator was 1.31 eV off (root mean square), where 0.5 was allowed and predicting no change gives 1.28. The values were 1.0 eV off, and the worst, one each of TiO₂ and ZnO, 2.5 eV. Three changes of channel on silica were 0.95 eV off, against 0.57. Six conduction edges by internal photoemission were from 0.4 eV too low to 1.4 eV too high. These figures are from before hydrogen was tethered to the anions in the melt. The channel's gap, which the barrier for electrons subtracts, is unchecked, as are the density, the permittivity and the bonds.", "properties": {}}, "caveats": ["By our own rule, a cell is partly crystallised if its cations' strongest Bragg peak is over half a perfect crystal's. Glassy ones have 0.15 to 0.4 of it, and some lie between.", "The hybrid's gaps of these glasses can miss those of real films by about 2 eV either way. Silica's is 9.9 eV against a measured 8.9 (Afanas'ev and Stesmans, 2000)."], "quench_ps": 14.7, "partly_crystallised": false, "density_g_cm3": 3.116, "optical_permittivity_zz": 3.345, "gap_ev": {"r2scan": 3.578, "hse06": 4.911, "dielectric_dependent_pbe0": 6.199, "dielectric_dependent_pbe0_with_vibrations": 6.059}, "cations": {"Al": {"anions_around": 4.467, "median_bond_angstrom": 1.804}, "Ti": {"anions_around": 5.385, "median_bond_angstrom": 1.933}}, "largest_force_left_ev_angstrom": 0.053, "structure_from_learned_potential": {"lattice_angstrom": [[11.114, 0.0, 0.0], [0.0, 11.114, 0.0], [0.0, 0.0, 11.114]], "sites_fractional": [["O", 0.8014, 0.3604, 0.9485], ["Al", 0.0633, 0.1572, 0.2002], ["O", 0.1499, 0.1789, 0.0617], ["O", 0.3972, 0.1086, 0.0871], ["Al", 0.7708, 0.1595, 0.1231], ["O", 0.4412, 0.5991, 0.9874], ["Ti", 0.2407, 0.909, 0.3188], ["Ti", 0.498, 0.8707, 0.7541], ["Al", 0.8534, 0.1904, 0.689], ["O", 0.2007, 0.3795, 0.6726], ["O", 0.5966, 0.7189, 0.5174], ["Al", 0.4664, 0.3736, 0.3728], ["O", 0.1568, 0.2561, 0.2893], ["Ti", 0.8535, 0.064, 0.4083], ["O", 0.6961, 0.5415, 0.3101], ["Ti", 0.9495, 0.472, 0.0654], ["Al", 0.7025, 0.6431, 0.1827], ["Al", 0.2208, 0.5298, 0.7145], ["O", 0.7246, 0.9435, 0.4377], ["Ti", 0.687, 0.9109, 0.2697], ["O", 0.9833, 0.2361, 0.7677], ["O", 0.7898, 0.8537, 0.8739], ["O", 0.8637, 0.3847, 0.42], ["O", 0.7598, 0.7704, 0.2567], ["O", 0.9538, 0.1807, 0.3259], ["Ti", 0.6407, 0.1241, 0.8855], ["O", 0.8448, 0.1493, 0.5384], ["O", 0.4371, 0.815, 0.9469], ["Ti", 0.4541, 0.9899, 0.1959], ["O", 0.6175, 0.1856, 0.0535], ["O", 0.6095, 0.2736, 0.8275], ["Al", 0.954, 0.653, 0.713], ["O", 0.3405, 0.5212, 0.8173], ["O", 0.9471, 0.5276, 0.6095], ["O", 0.4314, 0.8916, 0.5818], ["O", 0.1162, 0.0106, 0.2432], ["O", 0.0397, 0.6184, 0.3497], ["Al", 0.3962, 0.6482, 0.2958], ["Ti", 0.8903, 0.9416, 0.977], ["O", 0.4266, 0.291, 0.237], ["O", 0.4622, 0.5341, 0.3911], ["Al", 0.2056, 0.3199, 0.5205], ["Al", 0.7215, 0.3891, 0.8132], ["O", 0.3643, 0.2986, 0.9717], ["Al", 0.0077, 0.336, 0.3474], ["Al", 0.1307, 0.2377, 0.7127], ["Ti", 0.2961, 0.796, 0.5687], ["O", 0.3408, 0.8718, 0.167], ["O", 0.1608, 0.9082, 0.6865], ["O", 0.6106, 0.3408, 0.4117], ["O", 0.1288, 0.7954, 0.2419], ["Al", 0.7337, 0.3846, 0.3289], ["O", 0.1849, 0.8971, 0.475], ["O", 0.0425, 0.3822, 0.9602], ["Al", 0.8254, 0.4373, 0.5643], ["Al", 0.5235, 0.7209, 0.0472], ["O", 0.9091, 0.6406, 0.8777], ["O", 0.591, 0.7376, 0.7808], ["O", 0.9633, 0.9313, 0.4081], ["Al", 0.3045, 0.2131, 0.3114], ["Al", 0.1286, 0.6367, 0.217], ["O", 0.3391, 0.7669, 0.396], ["Al", 0.4779, 0.259, 0.0863], ["Al", 0.0065, 0.8941, 0.2556], ["O", 0.5866, 0.9291, 0.1289], ["O", 0.9348, 0.1834, 0.0922], ["O", 0.7647, 0.0626, 0.2518], ["O", 0.7881, 0.5271, 0.104], ["O", 0.9186, 0.8974, 0.1278], ["O", 0.3521, 0.7597, 0.7351], ["Ti", 0.7875, 0.9123, 0.7143], ["O", 0.6937, 0.5266, 0.5607], ["Al", 0.6101, 0.5807, 0.4365], ["Al", 0.7025, 0.3959, 0.0658], ["O", 0.7438, 0.308, 0.1923], ["O", 0.6764, 0.7004, 0.024], ["O", 0.989, 0.0516, 0.8965], ["O", 0.9293, 0.9512, 0.6538], ["O", 0.6952, 0.5465, 0.7994], ["Al", 0.0678, 0.6824, 0.9284], ["O", 0.8064, 0.7303, 0.6867], ["Al", 0.28, 0.1515, 0.9749], ["Al", 0.0427, 0.8911, 0.5583], ["O", 0.5266, 0.0139, 0.8369], ["Al", 0.421, 0.4476, 0.9452], ["O", 0.7626, 0.0847, 0.767], ["Al", 0.6681, 0.6508, 0.6616], ["O", 0.1463, 0.1839, 0.5681], ["O", 0.7913, 0.3378, 0.6806], ["O", 0.5474, 0.4066, 0.0437], ["O", 0.6348, 0.9175, 0.6482], ["Al", 0.2971, 0.8531, 0.0152], ["O", 0.2746, 0.5898, 0.2218], ["O", 0.2499, 0.9824, 0.9432], ["Al", 0.5806, 0.8826, 0.4977], ["O", 0.0457, 0.6139, 0.0779], ["O", 0.1878, 0.1637, 0.8389], ["O", 0.1009, 0.4166, 0.4532], ["O", 0.2317, 0.6149, 0.5727], ["Ti", 0.1215, 0.9663, 0.8329], ["O", 0.038, 0.8412, 0.905], ["O", 0.5293, 0.9236, 0.3446], ["Al", 0.3559, 0.6752, 0.8742], ["O", 0.9886, 0.4126, 0.2052], ["O", 0.5277, 0.6834, 0.2033], ["Al", 0.7507, 0.6861, 0.881], ["O", 0.2265, 0.7227, 0.9614], ["O", 0.0241, 0.7335, 0.5815], ["O", 0.3422, 0.3022, 0.444], ["Ti", 0.0727, 0.586, 0.4981], ["O", 0.3343, 0.0555, 0.3191], ["O", 0.7712, 0.0547, 0.9957], ["Ti", 0.0249, 0.2209, 0.9509], ["O", 0.1046, 0.6132, 0.7842]]}, "structure_after_r2scan": {"lattice_angstrom": [[11.347, -0.067, -0.084], [-0.067, 11.033, 0.122], [-0.084, 0.122, 10.93]], "sites_fractional": [["O", 0.7953, 0.3514, 0.9502], ["Al", 0.065, 0.1615, 0.2065], ["O", 0.1491, 0.1865, 0.0661], ["O", 0.396, 0.1112, 0.0866], ["Al", 0.7755, 0.1596, 0.124], ["O", 0.4452, 0.607, 0.9909], ["Ti", 0.2449, 0.9128, 0.314], ["Ti", 0.4954, 0.8704, 0.7474], ["Al", 0.8478, 0.1905, 0.6866], ["O", 0.1978, 0.3809, 0.6709], ["O", 0.5988, 0.7196, 0.5109], ["Al", 0.4703, 0.3668, 0.3797], ["O", 0.1604, 0.257, 0.2967], ["Ti", 0.8582, 0.0561, 0.4165], ["O", 0.6916, 0.5309, 0.3051], ["Ti", 0.9508, 0.4775, 0.0644], ["Al", 0.7017, 0.6377, 0.1782], ["Al", 0.218, 0.5297, 0.7185], ["O", 0.7308, 0.9308, 0.4341], ["Ti", 0.6933, 0.9072, 0.2652], ["O", 0.9792, 0.2359, 0.7613], ["O", 0.7909, 0.85, 0.8763], ["O", 0.8609, 0.3844, 0.4222], ["O", 0.7568, 0.7636, 0.2564], ["O", 0.9588, 0.1781, 0.3337], ["Ti", 0.6412, 0.1183, 0.8885], ["O", 0.8272, 0.1562, 0.5321], ["O", 0.4353, 0.8211, 0.9402], ["Ti", 0.4625, 0.9919, 0.1922], ["O", 0.6143, 0.1741, 0.0625], ["O", 0.6071, 0.2662, 0.8267], ["Al", 0.9521, 0.6504, 0.7169], ["O", 0.3393, 0.5248, 0.8199], ["O", 0.9441, 0.5274, 0.6114], ["O", 0.4388, 0.8894, 0.5732], ["O", 0.1202, 0.0117, 0.2446], ["O", 0.0392, 0.6287, 0.3494], ["Al", 0.4001, 0.6389, 0.2905], ["Ti", 0.8882, 0.9386, 0.9798], ["O", 0.4294, 0.2898, 0.2394], ["O", 0.4671, 0.5283, 0.3933], ["Al", 0.2038, 0.323, 0.5139], ["Al", 0.7151, 0.3847, 0.814], ["O", 0.3653, 0.3054, 0.975], ["Al", 0.0011, 0.3368, 0.3534], ["Al", 0.1234, 0.2397, 0.708], ["Ti", 0.3093, 0.782, 0.5514], ["O", 0.3452, 0.876, 0.1666], ["O", 0.1307, 0.9446, 0.6909], ["O", 0.6104, 0.3268, 0.4174], ["O", 0.1377, 0.7971, 0.2351], ["Al", 0.7295, 0.3742, 0.3345], ["O", 0.1931, 0.8821, 0.4797], ["O", 0.0337, 0.3879, 0.956], ["Al", 0.823, 0.4395, 0.5658], ["Al", 0.5288, 0.7371, 0.0487], ["O", 0.9126, 0.6363, 0.8826], ["O", 0.5814, 0.7346, 0.7707], ["O", 0.9724, 0.9255, 0.406], ["Al", 0.3059, 0.2141, 0.3124], ["Al", 0.1336, 0.6367, 0.2189], ["O", 0.3509, 0.7597, 0.389], ["Al", 0.4813, 0.258, 0.0866], ["Al", 0.0143, 0.8901, 0.2554], ["O", 0.5793, 0.9082, 0.1215], ["O", 0.9375, 0.1835, 0.0961], ["O", 0.774, 0.0581, 0.254], ["O", 0.7924, 0.5285, 0.1003], ["O", 0.9177, 0.8909, 0.1334], ["O", 0.3474, 0.7636, 0.729], ["Ti", 0.7841, 0.9136, 0.7102], ["O", 0.6948, 0.5281, 0.5577], ["Al", 0.6124, 0.5831, 0.4301], ["Al", 0.7057, 0.3972, 0.0676], ["O", 0.7462, 0.3045, 0.1949], ["O", 0.6749, 0.698, 0.0206], ["O", 0.9823, 0.0556, 0.9016], ["O", 0.9093, 0.9532, 0.6246], ["O", 0.6943, 0.5442, 0.8021], ["Al", 0.0735, 0.6859, 0.9292], ["O", 0.8031, 0.7265, 0.6935], ["Al", 0.2766, 0.1606, 0.9789], ["Al", 0.0434, 0.8933, 0.5591], ["O", 0.5305, 0.0126, 0.8336], ["Al", 0.4236, 0.4554, 0.9504], ["O", 0.7645, 0.0811, 0.7693], ["Al", 0.666, 0.6497, 0.6605], ["O", 0.1397, 0.1878, 0.5626], ["O", 0.7862, 0.3374, 0.6827], ["O", 0.5532, 0.4055, 0.042], ["O", 0.6355, 0.9219, 0.645], ["Al", 0.3007, 0.8588, 0.0117], ["O", 0.2737, 0.5829, 0.2254], ["O", 0.2509, 0.9917, 0.9464], ["Al", 0.5841, 0.8837, 0.4942], ["O", 0.0521, 0.6148, 0.0791], ["O", 0.1779, 0.1745, 0.8446], ["O", 0.0963, 0.4221, 0.4526], ["O", 0.2278, 0.6143, 0.5709], ["Ti", 0.1152, 0.9781, 0.8441], ["O", 0.0357, 0.8436, 0.9122], ["O", 0.5383, 0.938, 0.3408], ["Al", 0.3573, 0.6798, 0.874], ["O", 0.9891, 0.4122, 0.2065], ["O", 0.5296, 0.6797, 0.2049], ["Al", 0.7579, 0.6812, 0.8824], ["O", 0.2295, 0.728, 0.959], ["O", 0.0222, 0.7355, 0.59], ["O", 0.3424, 0.3021, 0.4477], ["Ti", 0.0688, 0.5905, 0.5009], ["O", 0.3362, 0.0549, 0.3198], ["O", 0.7711, 0.0517, 0.001], ["Ti", 0.0238, 0.2248, 0.9516], ["O", 0.1039, 0.6114, 0.787]]}, "run_times": ["r²SCAN and HSE06 on the channel in our DFT code, 2 runs (3 to 12 atoms): 22 to 28 s each on 16 vCPUs (AMD EPYC, Intel Xeon).", "melt, quench and vibrations of the glass with PET-MAD, 6 runs (114 atoms): 2,612 to 3,048 s each on 4 vCPUs (AMD EPYC).", "r²SCAN relaxation of the glass in our DFT code, 6 runs (114 atoms): 104 to 600 s each on 16 vCPUs (AMD EPYC, Intel Xeon).", "levels of the glass in our DFT code, once with HSE06 and twice with dielectric-dependent PBE0, 6 runs (114 atoms): 201 to 953 s each on 16 vCPUs (AMD EPYC).", "melt and quench of the film with PET-MAD, 16 runs (142 atoms): 2,264 to 2,552 s each on 4 vCPUs (AMD EPYC).", "relaxation of the sheet on the film with PET-MAD and D3, 16 runs (178 atoms): 269 to 775 s each on 4 vCPUs (AMD EPYC, Intel Xeon).", "r²SCAN+rVV10 relaxation of the stack in our DFT code, 16 runs (178 atoms): 60 to 148 s each on 16 vCPUs (AMD EPYC, Intel Xeon)."]}